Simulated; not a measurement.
{"formula": "Ag4Zn2Al5", "space_group": "C2/m", "property": "relaxed structure and formation energy", "method": {"name": "r²SCAN", "program": "dft", "known_error": "On alloys and other crystals with few anions or none in our tests, it missed measured formation enthalpies by 0.05 eV per atom and volumes by 1.5% on average. Its competing phases and elements may have used any of our builds. Put on one zero, their energies agreed within 0.13 meV per atom in nine of ten, but about one magnetic run in fifty ended in another state."}, "notes": ["A learned potential took the relaxation's first steps, and DFT finished it. No distortion of lower symmetry was looked for, except any that an order of spins or orbitals brings, so the crystal may be unstable against one.", "The hull is built from a list of measured and predicted phases of these elements, in the same method. Most of those were relaxed by a learned potential and then loosely by DFT, which in a few left the potential's cell as it was.", "In our tests the cohesive energies of 22 transition metals missed by 0.4 eV per atom on average, and a compound carries its elements' errors in proportion.", "The states at the Fermi level are averaged over about 0.1 eV.", "A label such as Ag1 counts that element's sites, in the structure's order.", "The formation energy is relative to fcc Ag, hcp Zn and fcc Al.", "Our list of phases has no other structure of this formula, so none was compared."], "structure": {"cell": {"a": 18.208, "b": 3.09, "c": 6.476, "beta": 94.74}, "sites": [["Ag", "4i", 0.2269, 0, 0.8189], ["Ag", "4i", 0.4552, 0, 0.6715], ["Zn", "4i", 0.0827, 0, 0.6737], ["Al", "2a", 0, 0, 0], ["Al", "4i", 0.3162, 0, 0.5152], ["Al", "4i", 0.3682, 0, 0.9787]], "relaxed_in": "r²SCAN", "before_relaxation": {"source": "a calculated one from the Alexandria database", "space_group": "C2/m", "cell": {"a": 18.256, "b": 3.176, "c": 6.518, "beta": 94.33}, "sites": [["Ag", "4i", 0.2269, 0, 0.819], ["Ag", "4i", 0.4547, 0, 0.6727], ["Zn", "4i", 0.082, 0, 0.6727], ["Al", "2a", 0, 0, 0], ["Al", "4i", 0.3161, 0, 0.5135], ["Al", "4i", 0.3686, 0, 0.9807]]}}, "values": {"formation_energy_eV_per_atom": -0.005, "energy_above_hull_meV_per_atom": 32, "cohesive_energy_eV_per_atom": 2.95, "band_gap_eV": 0.0, "states_at_fermi_level_per_eV_per_atom": 0.19, "unenhanced_sommerfeld_coefficient_mJ_per_K2_per_mol_of_atoms": 0.46, "density_g_per_cm3": 6.38, "volume_Å3_per_atom": 16.5, "magnetic_order": "none", "dimensions_of_bonding": 3, "is_polar": false, "nearest_neighbours_Å": {"Ag–Al": 2.64, "Zn–Al": 2.69}, "neighbours": {"Ag1": "6 Al at 2.65 to 2.73 Å, 1 Zn at 2.71 Å and 4 Ag (2 at 2.88 and 2 at 3.09 Å)", "Ag2": "4 Al (1 at 2.64, 1 at 2.65 and 2 at 2.70 Å), 4 Zn (2 at 2.76 and 2 at 2.79 Å) and 3 Ag (1 at 2.86 and 2 at 3.09 Å)", "Zn": "5 Al (1 at 2.69, 2 at 2.76 and 2 at 2.81 Å), 5 Ag (1 at 2.71, 2 at 2.76 and 2 at 2.79 Å) and 2 Zn at 3.09 Å [anticuboctahedron]", "Al1": "2 Zn at 2.69 Å, 4 Ag at 2.70 Å and 6 Al (4 at 2.85 and 2 at 3.09 Å) [cuboctahedron]", "Al2": "4 Ag (2 at 2.65 and 2 at 2.72 Å), 2 Zn at 2.76 Å and 5 Al (2 at 2.86, 1 at 3.07 and 2 at 3.09 Å)", "Al3": "4 Ag (1 at 2.64, 1 at 2.69 and 2 at 2.73 Å), 2 Zn at 2.81 Å and 5 Al (2 at 2.85, 1 at 3.07 and 2 at 3.09 Å)"}, "lowest_mixture_of_other_formulas": [{"formula": "AgAl", "space_group": "Pmmn", "share_of_atoms": 0.545, "formation_energy_eV_per_atom": -0.043, "structure_is_from": "Alexandria"}, {"formula": "AgZn2", "space_group": "Fd-3m", "share_of_atoms": 0.273, "formation_energy_eV_per_atom": -0.048, "structure_is_by_analogy": true}, {"formula": "Al", "share_of_atoms": 0.182}], "energy_above_that_mixture_meV_per_atom": 32}, "notes_on_the_results": {"notes": ["No lower state came from starting with parallel spins."]}, "run_times": {"relaxation_and_ground_state": ["The learned potential PET-MAD, first guess at the structure, which DFT may not use (11 atoms): 15 s on 4 vCPUs (AMD EPYC).", "r²SCAN single point, 2 runs (11 atoms): 12 s (225 k-points, light settings) and 13 s (60 k-points, spin-polarised) on 4 vCPUs (AMD EPYC).", "r²SCAN single point, 3 runs (11 atoms): from 7 s (225 k-points, spin-polarised, light settings) to 11 s (560 k-points) on 16 vCPUs (AMD EPYC), summing to 27 s.", "r²SCAN relaxation, 2 runs (11 atoms, 5 steps): 12 s (240 k-points) and 18 s (560 k-points) on 16 vCPUs (AMD EPYC).", "r²SCAN single point with band energies (11 atoms, 270 k-points, bands at 354 k-points): 13 s on 16 vCPUs (AMD EPYC).", "Together these used 21 vCPU-minutes."]}}